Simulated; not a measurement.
{"formula": "C4H6CuO5", "space_group": "Pmn2_1", "property": "orbital make-up of the electronic states", "method": {"name": "r²SCAN+rVV10, with Löwdin's projections of the states", "program": "our DFT code", "known_error": "In our tests on 61 crystals, our DFT code and VASP agreed within 0.05 eV on a centre and 1 point on a share nine times in ten, but another choice of orbitals often changes a share by 10 to 60% of itself, and typically moves a centre by 0.1 eV, or by 0.3 for an early metal's d and 0.7 for a metal's p."}, "notes": ["Our DFT code projects the states on free atoms' orbitals, made orthogonal by Löwdin's method, and our own script averages over energy, so counts and shares are approximate.", "A shell's centre is the mean energy of the middle 80% of its filled states, over all its element's atoms, and its marks are the means around their 10% and 90% points. Its count includes its share of the bonds, so a formally empty shell has one too.", "Energies are from the valence-band top, and states are counted down to −12 eV. A shell may have gaps between its marks, so its centre is a mean and needn't be a level. Weight in a distant band can pull a mark far out, and the centre too.", "The shares of the highest filled and the lowest empty state are means over any states that are degenerate with them. Those within 0.3 eV can differ, since a flatter band nearby can outweigh that state.", "The rest of the states lies in shells that aren't named, such as most elements' outer s, or in no orbital, as between the atoms. Most metals' empty p shells aren't projected on, so their neighbours' counts and shares take in part of that weight.", "The remaining notes are on the crystal's structure and ground state.", "r²SCAN binds monovalent Cu in oxides too weakly against divalent Cu and the metal, by about 0.1 eV for each Cu atom in our test against measurement. So it makes Cu₂O unstable against CuO and Cu, though the real one is stable.", "Without a U, the gap in r²SCAN+rVV10 of a compound with moments on an open d shell can be several times too narrow.", "r²SCAN+rVV10 can choose the wrong magnetic order, or give one to a crystal that really has none."], "caution": "Some of these results are doubtful; see the notes after them.", "structure": {"cell": {"a": 7.031, "b": 6.029, "c": 6.579}, "sites": [["Cu", "2a", 0, 0.0851, 0], ["H", "2a", 0, 0.4732, 0.5446], ["H", "2a", 0, 0.5861, 0.0872], ["H", "4b", 0.1103, 0.8575, 0.7054], ["H", "4b", 0.1264, 0.3275, 0.3547], ["C", "2a", 0, 0.427, 0.3843], ["C", "2a", 0, 0.631, 0.2492], ["C", "4b", 0.1769, 0.7748, 0.275], ["O", "2a", 0, 0.8006, 0.7784], ["O", "4b", 0.1958, 0.9478, 0.1667], ["O", "4b", 0.2005, 0.2842, 0.9028]], "relaxed_in": "r²SCAN+rVV10", "starting_structure": "a measured one from the Crystallography Open Database"}, "values": {"filled_shells": {"Cu 3d": {"electrons_per_atom": 9.2, "centre_eV": -1.95, "lower_mark_eV": -4.4, "upper_mark_eV": -0.5}, "H 1s": {"electrons_per_atom": 0.6, "centre_eV": -5.7, "lower_mark_eV": -10.9, "upper_mark_eV": -2.8}, "C 2p": {"electrons_per_atom": 2.4, "centre_eV": -5.37, "lower_mark_eV": -9.2, "upper_mark_eV": -2.5}, "O 2p": {"electrons_per_atom": 4.8, "centre_eV": -4.28, "lower_mark_eV": -8.3, "upper_mark_eV": -1.3}}, "shares_within_0.3_eV_of_the_valence_band_top_percent": {"Cu 3d": 53, "O 2p": 41, "C 2p": 2, "the rest": 3}, "shares_within_0.3_eV_of_the_conduction_band_bottom_percent": {"Cu 3d": 63, "O 2p": 29, "C 2p": 3, "the rest": 5}, "shares_of_the_highest_filled_state_percent": {"Cu 3d": 61, "O 2p": 34, "C 2p": 1, "the rest": 4}, "shares_of_the_lowest_empty_state_percent": {"Cu 3d": 65, "O 2p": 26, "C 2p": 3, "the rest": 5}, "other_spins_edge_below_the_valence_band_top_eV": 0.05, "other_spins_edge_above_the_conduction_band_bottom_eV": 2.45, "top_and_bottom_have_opposite_spins": false}, "ground_state": {"method": "r²SCAN+rVV10", "program": "our DFT code", "energy_above_hull_meV_per_atom": 114, "magnetic_order": "ferromagnetic", "kind_of_order_is_decided_in_this_method": false}, "notes_on_the_results": {"notes": ["What a shell has below the lowest energy that is counted, as in the 2s bands of N, O and F, is left out, so its count can be short. That limit may run through a band here, so the marks and centres of H 1s may depend on it.", "The remaining notes are on the crystal's structure and ground state.", "Its volume ends 5% smaller than in the measured structure from which it began. The calculation leaves out thermal and zero-point expansion.", "The magnetic order is undecided, since the lowest states are too close to rank with confidence."]}, "run_times": {"this_property": ["Our DFT code, r²SCAN+rVV10 single point with density of states (32 atoms, 4×4×4 k-mesh, 648-point k-mesh for the density of states, spin-polarised): 97 s on 16 vCPUs (AMD EPYC)."]}}